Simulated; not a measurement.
{"formula": "Ca5Mg4", "space_group": "I4/mmm", "property": "orbital make-up of the electronic states", "method": {"name": "r²SCAN, with Löwdin's projections of the states", "program": "our DFT code", "known_error": "In our tests on 61 crystals, our DFT code and VASP agreed within 0.05 eV on a centre and 1 point on a share nine times in ten, but another choice of orbitals often changes a share by 10 to 60% of itself, and typically moves a centre by 0.1 eV, or by 0.3 for an early metal's d and 0.7 for a metal's p."}, "notes": ["Our DFT code projects the states on free atoms' orbitals, made orthogonal by Löwdin's method, and our own script averages over energy, so counts and shares are approximate.", "Densities of states are of both spins, and are converged to about 5%, except beside narrow peaks and in dips. Those at the Fermi level are averaged over about 0.1 eV, so beside a steep edge they take in its tail.", "The empty d shell of Ca is projected on for the shares, and not for the counts.", "The d shell of Ca is wide enough to take in part of the neighbours' states, so its weight at the Fermi level can be too high."], "caution": "Some of these results are doubtful; see the notes after them.", "values": {"states_at_the_fermi_level_per_eV_per_atom": 0.65, "mean_states_per_eV_per_atom_in_ranges_from_the_fermi_level": {"−1.5 to 0 eV": 0.64, "−0.3 to 0 eV": 0.83, "0 to 0.3 eV": 0.6, "0 to 1.5 eV": 0.9}, "shares_at_the_fermi_level_percent": {"Ca 3d": 57, "the rest": 43}, "states_at_the_fermi_level_per_eV_per_atom_of_its_element": {"Ca 3d": 0.66}}, "structure": {"cell": {"a": 10.54, "c": 5.219}, "sites": [["Ca", "2a", 0, 0, 0], ["Ca", "8h", 0.3275, 0.3275, 0], ["Mg", "8i", 0.3511, 0, 0]], "relaxed_in": "r²SCAN", "starting_structure": "a calculated one from the Alexandria database"}, "ground_state": {"method": "r²SCAN", "program": "our DFT code", "energy_above_hull_meV_per_atom": 77, "magnetic_order": "none"}, "notes_on_the_results": {"notes": ["This analysis names no shell of its elements.", "Within 1.5 eV of the Fermi level the density of states, per eV and atom and averaged over about 0.1 eV, is highest (1.59) at +1.45 eV. Within 1.5 eV of the Fermi level it is lowest (0.45) at the lower end of that range.", "The rest of the states lies in shells that aren't named, such as most elements' outer s, or in no orbital, as between the atoms. At the Fermi level it is so large that the named shells are a poor description. Most metals' empty p shells aren't projected on, so their neighbours' counts and shares take in part of that weight.", "The remaining notes are on the crystal's structure and ground state.", "Another structure of this formula, one from Alexandria in space group C2/m, lies 29 meV per atom below the crystal."]}, "run_times": {"this_property": ["Our DFT code, r²SCAN single point with density of states (9 atoms, 8×8×8 k-mesh, 14×14×14 k-mesh for the density of states): 31 s on 16 vCPUs (Intel Xeon)."]}}